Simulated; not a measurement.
{"formula": "La2WO6", "space_group": "P2_12_12_1", "property": "electronic permittivity and Born charges", "method": {"name": "HSE06 perturbation theory, with the ions held, on the structure from r²SCAN", "program": "dft", "known_error": "In our tests of HSE06 on 19 crystals without moments, the electronic permittivity was typically 2% from the measured one, and at worst 35% too low."}, "notes": ["The indices and the reflectance, at normal incidence, hold well below the gap and above the vibrations, and the polarisability is by Clausius and Mossotti's relation. A single permittivity is a mean over directions, and the single index and the reflectance follow from the mean electronic permittivity. The principal indices are listed lowest first, and the birefringence is their spread.", "Tensors have x along a and y in the plane of a and b, and a Born tensor is that of the atom at its site's listed position, with a row for each direction of the field. An element's sites are numbered in the structure's order.", "The structure's stability wasn't tested in HSE06.", "The values leave out spin–orbit coupling.", "The remaining notes are on the crystal's structure and ground state.", "In a wide-gap oxide of Ti, V, Nb, Ta, Mo or W, the gap in r²SCAN is typically 0 to 15% below the measured edge of absorption, by our tests."], "caution": "The crystal's structure or ground state is in some doubt; see the notes after the results.", "structure": {"cell": {"a": 7.517, "b": 10.39, "c": 12.809}, "sites": [["La", "4a", 0.02, 0.2229, 0.4131], ["La", "4a", 0.0676, 0.0844, 0.9154], ["La", "4a", 0.2367, 0.0476, 0.1739], ["La", "4a", 0.2387, 0.5544, 0.3657], ["W", "4a", 0.0353, 0.3778, 0.1308], ["W", "4a", 0.051, 0.7287, 0.819], ["O", "4a", 0.0011, 0.2928, 0.8162], ["O", "4a", 0.0227, 0.5576, 0.7701], ["O", "4a", 0.0256, 0.2033, 0.081], ["O", "4a", 0.0286, 0.9433, 0.0704], ["O", "4a", 0.0496, 0.5451, 0.2069], ["O", "4a", 0.0986, 0.9474, 0.4814], ["O", "4a", 0.1514, 0.2485, 0.6107], ["O", "4a", 0.1746, 0.6571, 0.9351], ["O", "4a", 0.1747, 0.3042, 0.2485], ["O", "4a", 0.1768, 0.8821, 0.8505], ["O", "4a", 0.1788, 0.8518, 0.2943], ["O", "4a", 0.2509, 0.5897, 0.5556]], "relaxed_in": "r²SCAN", "starting_structure": "a calculated one from the Materials Project"}, "values": {"electronic_permittivity": 4.4, "refractive_index": 2.1, "principal_refractive_indices": [2.093, 2.099, 2.103], "birefringence": 0.01, "reflectance_below_the_gap": 0.126, "electronic_polarisability_Å3_per_formula_unit": 15.9, "electronic_permittivity_tensor": [[4.41, 0, 0], [0, 4.38, 0], [0, 0, 4.42]], "born_charges_e": [{"site": "La1", "mean": 4.37, "tensor": [[3.85, 0.07, -0.61], [0.1, 4.8, 0.18], [-0.76, -0.07, 4.45]]}, {"site": "La2", "mean": 4.46, "tensor": [[4.79, -0.33, -0.43], [-0.55, 3.89, 0.19], [-0.28, -0.1, 4.7]]}, {"site": "La3", "mean": 4.24, "tensor": [[4.39, 0.2, 0.37], [0.19, 4.2, 0.04], [0.3, 0.01, 4.11]]}, {"site": "La4", "mean": 4.34, "tensor": [[4.39, -0.02, 0.3], [-0.27, 4.34, 0.46], [-0.05, 0.24, 4.29]]}, {"site": "W1", "mean": 7.68, "tensor": [[7.92, -0.31, 0.02], [-0.6, 7.59, 0.15], [-0.17, -0.13, 7.54]]}, {"site": "W2", "mean": 6.38, "tensor": [[6.07, 0.49, 0.51], [0.42, 6.53, -0.16], [-0.18, -0.32, 6.52]]}, {"site": "O1", "mean": -2.53, "tensor": [[-2.03, -0.1, -0.85], [-0.1, -2.41, -0.7], [-0.59, -0.62, -3.15]]}, {"site": "O2", "mean": -2.5, "tensor": [[-2.11, -0.52, -0.55], [-0.36, -3.39, -0.32], [-0.43, -0.33, -2.0]]}, {"site": "O3", "mean": -2.83, "tensor": [[-1.75, -0.14, -0.14], [-0.02, -4.45, -0.88], [-0.01, -0.97, -2.3]]}, {"site": "O4", "mean": -2.83, "tensor": [[-2.54, -0.2, -0.12], [-0.48, -3.35, -0.01], [-0.04, 0.13, -2.59]]}, {"site": "O5", "mean": -2.7, "tensor": [[-1.82, 0.06, -0.3], [0.22, -3.57, -0.65], [-0.31, -0.69, -2.7]]}, {"site": "O6", "mean": -2.58, "tensor": [[-2.72, -0.43, -1.16], [-0.51, -1.82, -0.72], [-1.06, -0.71, -3.21]]}, {"site": "O7", "mean": -2.08, "tensor": [[-3.1, -0.15, 1.03], [-0.13, -1.01, 0.12], [1.04, 0.12, -2.14]]}, {"site": "O8", "mean": -2.55, "tensor": [[-2.25, 0.35, -0.33], [0.53, -2.25, 0.26], [-0.34, 0.38, -3.15]]}, {"site": "O9", "mean": -2.82, "tensor": [[-2.93, 0.68, -1.32], [0.59, -2.15, 0.72], [-1.22, 0.88, -3.38]]}, {"site": "O10", "mean": -2.6, "tensor": [[-2.14, -0.52, -0.05], [-0.74, -3.87, -0.37], [-0.03, -0.3, -1.79]]}, {"site": "O11", "mean": -2.57, "tensor": [[-3.71, 0.02, 0.8], [-0.09, -1.8, 0.2], [0.85, 0.09, -2.19]]}, {"site": "O12", "mean": -2.88, "tensor": [[-4.32, -0.46, -1.29], [-0.39, -1.3, -0.46], [-1.25, -0.42, -3.01]]}]}, "ground_state": {"method": "r²SCAN", "program": "dft", "energy_above_hull_meV_per_atom": 7, "magnetic_order": "none"}, "notes_on_the_results": {"notes": ["The remaining notes are on the crystal's structure and ground state.", "The crystal lies 7 meV per atom above another structure of this formula, one from the Materials Project in space group P2_12_12_1 too but with its atoms arranged differently."]}, "run_times": {"this_property": ["HSE06 single point (72 atoms, 4 k-points): 91 s on 16 vCPUs (Intel Xeon).", "HSE06 DFPT permittivity and Born charges with their ground state (72 atoms, 4 k-points, further k-points of its own for the field's response): 6.3 min on 32 vCPUs (Intel Xeon).", "Together these used 3.7 vCPU-hours."]}}